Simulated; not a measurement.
{"formula": "VCoGe", "space_group": "F-43m", "property": "electronic permittivity and Born charges", "method": {"name": "HSE06 perturbation theory, with the ions held, on the structure from r²SCAN", "program": "dft", "known_error": "In our tests of HSE06 on 19 crystals without moments, the electronic permittivity was typically 2% from the measured one, and at worst 35% too low."}, "notes": ["The indices and the reflectance, at normal incidence, hold well below the gap and above the vibrations, and the polarisability is by Clausius and Mossotti's relation.", "The structure's stability wasn't tested in HSE06.", "The remaining notes are on the crystal's structure and ground state.", "In an intermetallic compound, boride, carbide or silicide of a transition metal, the gap in r²SCAN can be too wide as well as too narrow."], "caution": "Some of these results are doubtful; see the notes after them.", "structure": {"cell": {"a": 5.469}, "sites": [["V", "4a", 0, 0, 0], ["Co", "4c", 0.25, 0.25, 0.25], ["Ge", "4b", 0.5, 0.5, 0.5]], "relaxed_in": "r²SCAN", "starting_structure": "a calculated one from the Open Quantum Materials Database"}, "values": {"electronic_permittivity": 22.5, "refractive_index": 4.74, "principal_refractive_indices": [4.741, 4.741, 4.741], "birefringence": 0.0, "reflectance_below_the_gap": 0.425, "electronic_polarisability_Å3_per_formula_unit": 8.57, "electronic_permittivity_tensor": [[22.5, 0, 0], [0, 22.5, 0], [0, 0, 22.5]], "born_charges_e": [{"site": "V", "mean": 4.49}, {"site": "Co", "mean": -6.24}, {"site": "Ge", "mean": 1.75}]}, "ground_state": {"method": "r²SCAN", "program": "dft", "energy_above_hull_meV_per_atom": 0, "magnetic_order": "none"}, "notes_on_the_results": {"notes": ["Where the gap without exact exchange is narrow or closed, as it is here, HSE06's electronic permittivity can be far off."]}, "run_times": {"this_property": ["HSE06 single point (3 atoms, 5×5×5 k-mesh): 5 s on 16 vCPUs (AMD EPYC).", "HSE06 DFPT permittivity and Born charges with their ground state (3 atoms, 5×5×5 k-mesh, further k-points of its own for the field's response): 18 s on 16 vCPUs (AMD EPYC).", "Together these used 6.1 vCPU-minutes."]}}